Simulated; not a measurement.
{"subject": "Segregation of W in place of Si to the coincidence interface of C54 TiSi2(001) with two sheets of graphene", "series": ["Guests in place of Si at the coincidence interface of C54 TiSi2(001) with two sheets of graphene, in which the guest changes", "W in place of Si at the interfaces of TiSi2 (C54), in which the other material or the faces that meet changes"], "method": "Plane-wave PAW r²SCAN+rVV10, at a cutoff of 390 eV, with no spin–orbit coupling, zero-point energy or entropy. The periodic cell has 111 sites and one guest for every 0.59 nm² of the interface, 8.2 Å from its images. Its size is fixed, and its second interface, whose atoms are held, is 16.0 Å away across the TiSi2. The learned potential PET-MAD proposed forms at the interface from 84 starts. r²SCAN+rVV10 relaxed 7 of those forms, mostly the likeliest to be lowest. The perfect crystal, in a cell of 96 sites, was searched likewise. Throughout, the perfect crystal included, the guest replaces one Si atom. It may prefer another sort of site, which isn't compared here. A guest beside a vacancy wasn't tried, and a large one may lie lower there. Nor was it tried on the sites of the C or inside that, where it may lie lower. Relaxations ran to 0.015 eV/Å, looser than the program's default, on 6 k-points with a Gaussian smearing of 0.25 eV. Each energy is a single point on 41 k-points, at a smearing of 0.15 eV, with a search for lower electronic states, extrapolated to no smearing. In those the program solves a few k-points and interpolates to the rest, which isn't its default, and the search's trials take a coarser mesh. The other cells' meshes are about as dense. The other methods are such single points on r²SCAN+rVV10's lowest structures, scaled to their own volume of TiSi2: rev-vdW-DF2 (390 eV, lengths × 1.0059) and RPBE+D4 (390 eV, lengths × 0.9936). Neighbours are an element's atoms up to 1.25 times as far as its nearest. A segregation energy is a form's energy less that of the guest's lowest form in the perfect crystal, so a negative one means that the interface binds it. Whether the guest would dissolve or precipitate isn't tested.", "known_errors": "In our tests on 6 cases at interfaces, twice the area moved the lowest segregation energy by 0.04 eV on average (8% of the mean size, and at most 0.11 eV), and the change in the work of separation by 0.07 eV on average (8% of the mean size, and at most 0.18 eV). Harder searches on other potentials found a form over 0.05 eV lower, in the bulk or at the interface, in none of 20 random cases, and on the faces in 4 of 20. None of those tests had a compound wire or SiO2. ", "lab_check": "Too few measurements could be compared to pass or fail our segregation energies at interfaces. Against the only one, a loosely measured enthalpy at Al's interface with Al₂O₃, r²SCAN bound the guest too weakly, by 57% of the measured size.", "clean_interface": {"method": "r²SCAN+rVV10", "surface_cells_of_wire_and_partner": [1, 4], "angle_between_their_shortest_lattice_vectors_deg": 0.1, "wire_strain_percent": 0, "partner_principal_strains_percent": [-2.8, -3.4], "wire_thickness_A": 16.0, "partner_thickness_A": 6.6, "wire_atoms_in_a_full_layer": 9, "wire_atoms_added_at_the_interface": 0, "wires_outer_layers": [{"atoms": 1, "spacing_from_the_partners_first_layer_A": 2.15}, {"atoms": 8, "spacing_from_the_partners_first_layer_A": 3.26}], "pairs_across_the_interface": {"Si-C": {"shortest_A": 3.19}, "Ti-C": {"shortest_A": 2.44, "within_2.83_A": {"pairs_per_nm2": 10.2, "mean_A": 2.48}}}, "parted_face": "The faces keep the interface's own arrangement or number of atoms, so they aren't both perfect.", "work_of_adhesion_against_a_perfect_face_J_m2": 0.44, "work_of_parting_one_layer_within_the_wire_J_m2": 3.76, "found_by": "learned potentials' searches over translations and the number of the wire's formula units, with the lowest forms relaxed in r²SCAN+rVV10. The orientation and termination were chosen, and the interface was kept sharp.", "antisites": "The clean interface already has Si on a site of the crystal's Ti (2.0 Å from the plane). Sites here are named by their atoms in the clean cell. So a guest or vacancy in such an atom's place is really on the other sublattice, and its binding includes that antisite's removal, while the other element in its place restores the crystal's order."}, "in_the_perfect_crystal": [{"form": "in place of Si", "r²SCAN+rVV10": {"site_without_the_guest": {"neighbours": "5 Si at a mean 2.65 Å and 5 Ti at a mean 2.66 Å", "Voronoi_volume_A3": 13.9}, "guest_to_neighbours_A": {"Ti": [2.58, 2.58, 2.64, 2.83, 2.84], "Si": [2.6, 2.6, 2.67, 2.67, 2.77, 2.99, 3.0]}, "guest_Voronoi_volume_A3": 14.0, "largest_move_of_the_host_A": 0.12, "guest_Bader_charge_e": -0.29}}], "at_the_interface": [{"form": "in place of Si, 2.0 Å from the plane", "such_places_per_nm2": 1.7, "r²SCAN+rVV10": {"site_without_the_guest": {"neighbours": "5 Si at a mean 2.67 Å and 3 Ti at a mean 2.81 Å", "Voronoi_volume_A3": 18.3}, "guest_to_neighbours_A": {"Si": [2.44, 2.45, 2.54, 2.55, 2.64, 2.67], "Ti": [2.7, 2.99, 3.01]}, "guest_Voronoi_volume_A3": 16.5, "largest_move_of_the_host_A": 0.45, "guest_Bader_charge_e": -0.14, "segregation_energy_eV": -1.75}}, {"form": "in place of Si, 3.1 Å from the plane", "such_places_per_nm2": 1.7, "r²SCAN+rVV10": {"site_without_the_guest": {"neighbours": "5 Si at a mean 2.55 Å and 4 Ti at a mean 2.67 Å", "Voronoi_volume_A3": 13.7}, "guest_off_that_site_A": 0.76, "guest_to_neighbours_A": {"Si": [2.44, 2.5, 2.52, 2.59, 2.64, 2.71, 2.8], "Ti": [2.74, 2.99, 3.05, 3.14]}, "guest_Voronoi_volume_A3": 14.6, "largest_move_of_the_host_A": 0.71, "guest_Bader_charge_e": -0.1, "segregation_energy_eV": -1.0}}, {"form": "in place of Si, 3.1 Å from the plane", "such_places_per_nm2": 1.7, "r²SCAN+rVV10": {"site_without_the_guest": {"neighbours": "5 Si at a mean 2.56 Å and 4 Ti at a mean 2.69 Å", "Voronoi_volume_A3": 13.9}, "guest_off_that_site_A": 0.73, "guest_to_neighbours_A": {"Si": [2.44, 2.52, 2.53, 2.57, 2.71, 2.71, 2.79], "Ti": [2.68, 3.0, 3.1, 3.15]}, "guest_Voronoi_volume_A3": 14.7, "largest_move_of_the_host_A": 0.79, "guest_Bader_charge_e": -0.1, "segregation_energy_eV": -0.81}}, {"form": "in place of Si, 3.7 Å from the plane", "such_places_per_nm2": 1.7, "r²SCAN+rVV10": {"site_without_the_guest": {"neighbours": "6 Si at a mean 2.69 Å and 5 Ti at a mean 2.68 Å", "Voronoi_volume_A3": 13.7}, "guest_to_neighbours_A": {"Si": [2.57, 2.62, 2.62, 2.65, 2.66, 2.82, 3.03], "Ti": [2.65, 2.65, 2.72, 2.82, 2.86]}, "guest_Voronoi_volume_A3": 14.0, "largest_move_of_the_host_A": 0.32, "guest_Bader_charge_e": -0.24, "segregation_energy_eV": -0.75}}, {"form": "in place of Si, 3.8 Å from the plane (the tightest site)", "such_places_per_nm2": 1.7, "r²SCAN+rVV10": {"site_without_the_guest": {"neighbours": "5 Si at a mean 2.58 Å and 5 Ti at a mean 2.68 Å", "Voronoi_volume_A3": 13.5}, "guest_to_neighbours_A": {"Si": [2.54, 2.57, 2.64, 2.66, 2.67, 2.93, 3.03], "Ti": [2.62, 2.65, 2.71, 2.83, 2.88]}, "guest_Voronoi_volume_A3": 14.0, "largest_move_of_the_host_A": 0.28, "guest_Bader_charge_e": -0.28, "segregation_energy_eV": -0.67}}, {"form": "in place of Si, 1.8 Å from the plane", "such_places_per_nm2": 1.7, "r²SCAN+rVV10": {"site_without_the_guest": {"neighbours": "4 Si at a mean 2.68 Å and 3 Ti at a mean 2.58 Å", "Voronoi_volume_A3": 17.4}, "guest_off_that_site_A": 0.99, "guest_to_neighbours_A": {"Si": [2.43, 2.47, 2.48, 2.57, 2.75], "Ti": [2.65, 2.73]}, "guest_Voronoi_volume_A3": 17.5, "largest_move_of_the_host_A": 0.75, "guest_Bader_charge_e": -0.18, "segregation_energy_eV": -0.64}}, {"form": "off its site, 1.8 Å from the plane, with one Si site (the roomiest) left empty 2.4 Å away", "such_places_per_nm2": 1.7, "r²SCAN+rVV10": {"site_without_the_guest": {"neighbours": "5 Si at a mean 2.84 Å, 3 Ti at a mean 2.59 Å and 9 C at a mean 3.70 Å", "Voronoi_volume_A3": 18.5}, "guest_off_that_site_A": 2.37, "guest_to_neighbours_A": {"Si": [2.43, 2.45, 2.56, 2.59, 2.61], "Ti": [2.48]}, "guest_Voronoi_volume_A3": 19.0, "largest_move_of_the_host_A": 0.52, "guest_Bader_charge_e": -0.17, "segregation_energy_eV": 0.44}}], "lowest_form": {"segregation_energy_eV": {"r²SCAN+rVV10": -1.75, "rev-vdW-DF2": -1.55, "RPBE+D4": -1.9}, "agreement": "The methods agree on the sign. In r²SCAN+rVV10, rev-vdW-DF2 and RPBE+D4 the interface binds the guest. They span 0.35 eV, or 18% of the largest."}, "cohesion": {"method": "The cell is parted between its two materials by 13 Å of vacuum, with a dipole correction, and relaxed. The change in the work of separation is the guest's energy on the faces less that in its lowest form at the interface (Rice and Wang's measure), so a positive one strengthens it and a negative one embrittles it. This is ideal brittle parting, with no plasticity, and it matters only as far as the guest gathers there. r²SCAN+rVV10 relaxed 3 of the potential's forms on the faces. The two materials stay joined at the cell's second interface.", "lab_check": "This sort missed its lab check, of the sign of a guest's effect on adhesion. With the guest in the lowest form that counted on either face, r²SCAN (in some cases r²SCAN+rVV10) had the right sign in 12 of 13 cases where it lowers a measured adhesion, and in 6 of 11 where it raises one (3 of 11 before we found values on oxides' faces unsound, and stopped counting them). With the guest kept on the wire's face those were 9 of 13 and 9 of 11. Most of the measurements are loose, and a bare face can be far more reactive than a real one.", "doubts": ["Some of these results are doubtful; see the notes after them."], "with_the_guest_on_the_face_of_the_wire": {"form": "in place of Si, 0.7 Å beneath the outermost plane of the face of TiSi2, though open to the vacuum", "r²SCAN+rVV10": {"site_without_the_guest": {"neighbours": "5 Si at a mean 2.66 Å and 2 Ti at a mean 2.63 Å"}, "guest_off_that_site_A": 0.42, "guest_to_neighbours_A": {"Si": [2.42, 2.43, 2.54, 2.56, 2.61, 2.64, 2.65], "Ti": [2.99, 3.06, 3.09]}, "largest_move_of_the_host_A": 1.15, "guest_Bader_charge_e": -0.1, "change_in_work_function_eV": 0.09, "segregation_energy_eV": -1.98}, "change_in_work_of_separation_eV_per_guest": {"r²SCAN+rVV10": -0.23, "rev-vdW-DF2": -0.18, "RPBE+D4": -0.2}, "at_this_coverage": {"r²SCAN+rVV10": {"J_m2": -0.06, "percent_of_the_clean_work": -11.2}}, "agreement": "The methods agree on the sign. In r²SCAN+rVV10, rev-vdW-DF2 and RPBE+D4 it lowers the work of this parting, which may not be the easiest. They span 0.05 eV, or 22% of the largest."}, "with_the_guest_on_the_face_of_the_other_material": "No form there counted, so there's no value, though that parting may be the easier one.", "notes_on_the_results": {"doubts": ["A form that counts on the faces moves three or more of the host's atoms by over 0.6 Å in this narrow cell, so its energy may depend on the coverage. ", "So its faces are metastable, and the value of a guest that disturbs them is unsure by up to about 0.4 eV."]}}, "structure": {"about": "The lowest form at the interface, relaxed in r²SCAN+rVV10, in Å, from the guest outwards. The interface is normal to z.", "cell": [[7.103, 4.125, 0.0], [-7.145, 4.125, 0.0], [0.772, -0.391, 22.646]], "atoms": "W 0.00 0.00 0.00; Si -0.02 -1.43 -1.97; Si 0.04 1.46 -1.97; Si 0.20 -2.52 0.19; Si -0.17 2.53 0.19; Si -2.20 -1.45 0.17; Si 2.25 1.40 0.29; Ti 2.10 -1.07 1.32; Ti 2.37 -0.06 -1.82; Ti -2.37 0.05 -1.86; C -0.24 0.20 3.47; C 0.96 -0.49 3.41; C -1.42 -0.49 3.46; Si -3.30 1.89 -0.10; C -0.24 1.57 3.51; C 0.96 -1.87 3.35; C 2.14 0.20 3.40; Si 2.38 2.67 -1.89; Si -2.38 -2.71 -1.91; Si -2.29 2.86 -1.97; C -1.41 -1.87 3.46; C 0.95 2.26 3.46; Si 1.19 0.66 -4.04; Si -1.17 -0.65 -4.05; C -2.60 0.20 3.38; C -0.22 -2.56 3.42; C 2.13 1.58 3.43; C -1.43 2.26 3.44; C -2.61 1.57 3.36; C 2.15 -2.56 3.24; Ti 1.21 -2.06 -4.07; Ti -1.19 2.07 -4.07; C 3.33 -0.49 3.32; Ti 4.82 0.10 0.25; Ti -4.87 -0.08 0.23; C -2.59 -2.55 3.41; C 3.35 -1.87 3.27; C -3.79 -0.50 3.32; C -0.21 -3.93 3.40; Si -4.81 1.33 -1.94; C -3.78 -1.86 3.40; Si -3.59 0.68 -4.02; Si 3.59 -0.67 -4.03; C 4.52 0.20 3.34; Ti -3.54 -2.06 -4.06; C -4.98 0.18 3.25; Si 1.23 -0.67 -6.18; Si -1.21 0.67 -6.18; Ti -1.17 -2.06 -6.17; Ti 1.19 2.06 -6.17; C 5.71 -0.49 3.39; C -0.38 0.30 6.76; C -0.37 -1.08 6.75; C 0.81 0.98 6.75; C 2.00 0.30 6.69; C 0.82 -1.77 6.72; C -1.57 0.99 6.75; C -6.17 -0.50 3.37; C 2.01 -1.08 6.67; Si -3.52 -0.66 -6.17; C -1.55 -1.77 6.75; Si 3.54 0.67 -6.17; Si -5.87 -0.67 -4.03; Si -1.16 3.47 -6.18; Si 5.91 0.67 -4.04; C 0.80 2.36 6.77; C -2.75 0.30 6.70; C -1.58 2.36 6.75; C -2.74 -1.08 6.72; Ti -7.10 0.01 -1.87; Ti -3.56 2.07 -6.17; C -0.39 3.05 6.78; C 0.83 -3.14 6.73; C 3.18 0.98 6.69; C 3.20 -1.77 6.66; C -1.55 -3.14 6.75; C -0.36 -3.83 6.76; C -3.94 0.98 6.67; C -3.93 -1.77 6.70; C 4.37 0.30 6.70; C 4.38 -1.08 6.69; Ti 0.02 0.01 -8.30; C -5.13 0.30 6.70; C -5.12 -1.08 6.72; Si -5.96 0.66 -6.17; Si -2.33 1.39 -8.30; Si 0.07 -2.74 -8.29; Si 2.36 -1.38 -8.30; Si -0.04 2.75 -8.30; Si -2.39 -1.37 -8.29; Si 2.42 1.39 -8.29; Ti -4.73 0.01 -8.30; Ti 4.76 0.00 -8.30; Si -0.27 -1.11 10.11; Ti -0.40 1.68 10.06; Si 1.87 0.34 10.11; Si 0.01 -1.39 -10.42; Si -2.89 0.36 10.11; Si 0.03 1.40 -10.43; Ti 1.99 -2.44 10.07; Ti -2.75 -2.44 10.06; Ti 2.40 0.01 -10.46; Ti -2.35 0.01 -10.47; Si -0.50 -3.78 10.11; Si -2.32 -2.72 -10.42; Si -2.39 2.74 -10.43; Si 4.47 -1.10 10.10; Si -5.01 -1.11 10.11; Si -4.72 1.40 -10.42; Si -4.74 -1.39 -10.42; Ti -7.10 0.01 -10.47"}, "run_times": ["r²SCAN+rVV10 stresses of the perfect crystal, for its lattice, in the DFT code (6 atoms): 131 s on 16 vCPUs (AMD EPYC).", "relaxations with the learned potential PET-MAD, which propose the guest's sites, 3 runs (96 to 111 atoms): 119 to 515 s each on 16 vCPUs (AMD EPYC).", "r²SCAN+rVV10 relaxation, 22 runs (96 to 111 atoms): 55 to 660 s each on 8 vCPUs (AMD EPYC, AMD EPYC 9755, Intel Xeon, Intel Xeon 6975P-C).", "r²SCAN+rVV10 single point, with a search for lower electronic states, in the DFT code, 12 runs (96 to 111 atoms): 307 to 1,536 s each on 8 vCPUs (AMD EPYC, AMD EPYC 9755, Intel Xeon, Intel Xeon 6975P-C).", "rev-vdW-DF2 stresses of the perfect crystal, for its lattice, in the DFT code (6 atoms): 64 s on 16 vCPUs (AMD EPYC).", "rev-vdW-DF2 single point, with a search for lower electronic states, in the DFT code, 5 runs (96 to 111 atoms): 271 to 396 s each on 8 vCPUs (AMD EPYC, AMD EPYC 9755, Intel Xeon, Intel Xeon 6975P-C).", "RPBE+D4 stresses of the perfect crystal, for its lattice, in the DFT code (6 atoms): 67 s on 16 vCPUs (AMD EPYC).", "RPBE+D4 single point, with a search for lower electronic states, in the DFT code, 5 runs (96 to 111 atoms): 239 to 302 s each on 8 vCPUs (AMD EPYC, AMD EPYC 9755, Intel Xeon).", "rev-vdW-DF2 single point, with a search for lower electronic states, in the DFT code (111 atoms): 25 s on one H100.", "RPBE+D4 single point, with a search for lower electronic states, in the DFT code (111 atoms): 24 s on one H100."]}